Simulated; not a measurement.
{"formula": "Cs2InPuBr6", "space_group": "P2_1/c", "property": "magnetic ordering temperature, exchange couplings and magnons", "method": {"name": "r²SCAN+U (U = 1 eV on Pu) fit to collinear orders' energies, with a classical Monte Carlo", "program": "The DFT code and UppASD 6.0.2", "known_error": "Our tests had too few crystals with such spins to give its error."}, "notes": ["These values belong to the calculated collinear order, which may well not be the real one, and another order would have others.", "The couplings are from the energies of collinear orders, with the relaxed crystal held. 13 runs were made, in cells of up to 40 atoms. The k-meshes have 6 to 12 points.", "The Curie–Weiss temperature is much rougher than an ordering temperature, and can have the wrong sign where couplings compete.", "With the same couplings, quantum spins S would have mean-field and Curie–Weiss temperatures (S + 1)/S times as large as these classical ones.", "With a U the couplings and magnons may still be too strong. Classical spins order too low, which can hide that in the temperature.", "The remaining notes are on the crystal's structure and ground state.", "r²SCAN+U can choose the wrong magnetic order, or give one to a crystal that really has none."], "caution": "Some of these results are doubtful; see the notes after them.", "values": {"neel_temperature_K": null}, "structure": {"cell": {"a": 8.06, "b": 8.698, "c": 14.261, "beta": 123.56}, "sites": [["Cs", "4e", 0.2249, 0.073, 0.7515], ["In", "2a", 0, 0, 0], ["Pu", "2d", 0.5, 0, 0.5], ["Br", "4e", 0.1642, 0.1802, 0.4606], ["Br", "4e", 0.284, 0.7167, 0.4602], ["Br", "4e", 0.3429, 0.0166, 0.2638]], "relaxed_in": "r²SCAN+U (U = 1 eV on Pu)", "starting_structure": "a calculated one from the Alexandria database"}, "ground_state": {"method": "r²SCAN+U", "program": "dft", "energy_above_hull_meV_per_atom": 9, "magnetic_order": "antiferromagnetic", "kind_of_order_is_decided_in_this_method": false}, "notes_on_the_results": {"notes": ["The fit is too poor for any of the figures below to be given as a value. Such a misfit comes from couplings of more than two spins, from orbitals that are filled differently in different orders, or from longer couplings than could be fitted.", "They are fitted to E = −Σ J e·e over pairs of unit vectors, so a positive J favours parallel spins. There are 4 couplings, out to 8.7 Å, which take in those of longer bonds. Of the couplings, 3 are too small to tell from none, and taken as none. The fit misses the energies by 0.15 meV per spin, where those energies span 0.62 meV per spin. The spins are Pu 5.0 μB, by the orders' net moments. Spin–orbit coupling is left out, and the functional describes the f moments of Pu badly, so what follows may be far from the truth.", "The chief couplings in meV, each with the first atom's number of such neighbours and how their spins lie: Pu–Pu −0.17 (2 at 8.06 Å, opposed).", "All of one atom's couplings add up to: Pu +0.35 meV. In such a sum each counts as positive where it favours this order. In the model, parallel spins lie 0.35 meV per spin above this order, with the structure held.", "In the model this order is stable against every small turn, so no spiral, canting or other order lies lower.", "In a classical Monte Carlo (UppASD) it orders at 0.03 K, against 1.3 K in mean field. Its couplings of over a twentieth of the strongest join the spins only into chains. The Monte Carlo's figure then rests on what little holds the order together, and on the shape of the sample that was simulated, so it isn't given as a value. Whether and where the real crystal orders would also depend on quantum fluctuations and on the anisotropy, which is left out. The Curie–Weiss temperature is −1.3 K for these classical spins.", "Magnons, by UppASD's linear spin-wave theory without anisotropy: their band is 0.14 meV wide, and long waves travel at 0.17 km/s in the fastest direction. The long waves' speed in the slowest direction couldn't be settled.", "The remaining notes are on the crystal's structure and ground state.", "The ground state's moments on plutonium are the spins alone, without the orbital moments that spin–orbit coupling brings. The real moments on plutonium, and their order, may be quite different, or they may vanish.", "The magnetic order is undecided, since the lowest states are too close to rank with confidence. The spins lie 8.1 Å or more apart and hardly couple, so they would be paramagnetic at all but the lowest temperatures.", "The gap depends on the order: in r²SCAN+U and on the same k-points, another state, with a net moment of 5.0 μB per formula unit, has a gap that is 0.14 eV narrower."]}, "run_times": {"this_property": ["r²SCAN+U single point, 12 runs (spin-polarised): from 45 s (40 atoms, 9 k-points) to 3.6 min (40 atoms, 8 k-points) on 16 vCPUs, summing to 21 min.", "r²SCAN+U single point (20 atoms, 12 k-points, spin-polarised): 65 s on 4 vCPUs (AMD EPYC).", "UppASD, classical Heisenberg Monte Carlo temperature scan with the model's ground state and spin waves (4 spins and 4 couplings per cell, supercells of some thousands of spins): 16 s on 16 vCPUs (Intel Xeon).", "Together these used 5.8 vCPU-hours."]}}